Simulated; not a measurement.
{"formula": "Sr(NO3)2", "space_group": "Pa-3", "property": "the electronic permittivity and Born charges in a chosen functional, on the same structure", "method": {"name": "the electrons' response, starting from the crystal as relaxed in r²SCAN", "program": "our DFT code", "settings": {"functional": "pbesol"}, "run_in": "PBEsol", "as_run": ["Our DFT code calculated the response to a field by perturbation theory in PBEsol, on the structure from r²SCAN."], "by_quantity": ["birefringence: PBEsol, on the structure from r²SCAN, of the electrons alone, at long wavelengths; in size", "electronic permittivity: PBEsol, on the structure from r²SCAN", "refractive index: PBEsol, on the structure from r²SCAN, of the electrons alone, at long wavelengths"], "in_general": "Perturbation theory in the chosen functional, with no U, gives the electrons' response to a uniform field, with local fields and exchange and correlation. The structure and magnetic order stay the ground state's, so a difference between functionals is the electrons' alone. Against about 20 crystals' measurements, the mean permittivity in PBEsol was typically 10% high, in r²SCAN 4% high and in HSE06 2% off, more at narrow gaps. Our DFT code, or in a repeat VASP, gives the permittivity and the Born charges, and our own scripts impose the crystal's symmetry and the charges' sum rule, and take square roots for the indices."}, "notes": ["Our DFT code calculated the response to a field by perturbation theory in PBEsol, on the structure from r²SCAN."], "structure": {"cell": {"a": 7.768}, "sites": [["Sr", "4a", 0, 0, 0], ["N", "8c", 0.3411, 0.3411, 0.3411], ["O", "24d", 0.0275, 0.7298, 0.7805]], "relaxed_in": "r²SCAN", "starting_structure": "a measured one from the Crystallography Open Database"}, "values": {"electronic_permittivity_in_PBEsol": 2.59, "refractive_index_in_PBEsol": 1.61, "birefringence_in_PBEsol": 0}, "notes_on_the_results": {"notes": ["Electronic permittivity ε∞, with the ions held: 2.59. Well below the gap and above the vibrations, the mean gives a refractive index of 1.610.", "Born charges in e, as means over directions: Sr +2.52 (principal values +2.11, +2.73 and +2.73), N +1.91 (principal values +0.19, +2.77 and +2.77), O −1.06 (principal values −1.86, −0.99 and −0.32)."]}, "run_times": {"this_calculation": ["Our DFT code, PBEsol single point (36 atoms, 3×3×3 k-mesh): 3 s on 4 vCPUs (AMD EPYC).", "Our DFT code, PBEsol DFPT permittivity and Born charges with their ground state (36 atoms, 3×3×3 k-mesh): 27 s on 16 vCPUs (AMD EPYC).", "Together these used 7.4 vCPU-minutes."]}}